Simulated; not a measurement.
{"material": "amorphous SiO₂/largely crystalline HfO₂ with an oxide layer of 75% Ta and 25% B", "family": "dipole layers between amorphous silica and largely crystalline hafnia", "design": {"dopant": "Ta", "codopant": "B", "share": 25}, "added_cations_1e14_per_cm2": {"B": 1.81, "Ta": 5.44}, "method": "Learned potentials made this structure. NEP89 quenched the two films, and PET-MAD relaxed them, and then, with every mass set to 25 u, melted the middle of the stack at 5000 K, held it at 3200 K for 4.5 ps, cooled it to 1400 K in 9 ps and then to 100 K, and relaxed it. r²SCAN at 500 eV (PAW, Γ point, dipole correction) then relaxed it for up to 12 steps, towards 0.12 eV/Å. Atoms tagged 0 stayed where the potentials put them, and those tagged 2 moved as one body. The undoped stacks' and crystalline oxides' values were calculated beforehand in the DFT code, with the same PAW files. A threshold shift is the vacuum step of a blank, which is the same stack with a layer of HfO₂, less this stack's.", "check_against_measurements": "This method missed its check: for six elements, differences between mean shifts were 0.32 V off, where 0.25 was allowed and predicting no change gives 0.44. That supports a large change's direction, and not its size. The other quantities are unchecked.", "limits": "There is no silicon channel, gate metal or fixed charge, and the layer was put at the interface by hand. The potentials have no explicit long-range electrostatics. PET-MAD's energies favour large dipoles more than r²SCAN's do, so it probably exaggerates differences between layers. The slab's free faces can set its gap. The melt's height is fixed by an assumed volume for each oxide, which the added thickness mostly repeats.", "note": "This is one small glass. Its step scatters from glass to glass by 0.6 to 1.2 V, depending on the layer, so only the mean of many is a prediction. A state's shares are as the DFT code divides it among the atoms, and another division would give other shares.", "zero_of_the_shifts": "The blank only adds HfO₂ to HfO₂, which should shift nothing, yet its vacuum step lies 0.26 ± 0.05 V from that of the stack with no layer, for an unknown cause. So the zero of these shifts is unsure by about that much, and those from the blank were mostly more negative than the measured ones. This layer's mean shift is negative from the blank and positive from the stack with no layer, so the calculation doesn't show which way it moves a threshold.", "threshold_shift_of_all_cells_V": {"mean": -0.189, "standard_error": 0.071, "cells": 127, "mean_from_the_stack_with_no_layer": 0.075}, "r2SCAN": {"vacuum_step_hafnia_less_silica_eV": -0.892, "slab_gap_eV": 3.858, "highest_filled_state_shares": {"Si": 0.0, "O": 0.95, "Hf": 0.04, "B": 0.0, "Ta": 0.01}, "lowest_empty_state_shares": {"Si": 0.02, "O": 0.31, "Hf": 0.02, "B": 0.02, "Ta": 0.63}, "threshold_shift_V": -0.903, "largest_force_left_eV_per_angstrom": 0.102, "dopants": {"B": {"effective_coordination_number": 2.95, "oxygen_bond_angstrom": 1.37, "share_of_its_oxygens_on_Si": 0.0, "share_of_its_oxygens_on_Hf": 0.5}, "Ta": {"effective_coordination_number": 5.35, "oxygen_bond_angstrom": 1.955, "share_of_its_oxygens_on_Si": 0.23, "share_of_its_oxygens_on_Hf": 0.5}}, "Si_O_Si_bridges": 44, "oxygens_on_one_Si": 7, "O_O_bonds": 0}, "structure_from_the_learned_potentials": {"cell_angstrom": [10.5, 10.5, 29.0], "elements": "Si O O Si O O Si O O O O O O O O O O O Si Si O Si O O O O Si Si O O Si O O Si Si O Si O Si Si O O O O Si Si O O O O O O O Si Si O O O Si Si Si O O Si O O O Si O O O Si O O O O Hf O O O O Hf O O O O Hf O O O O O O Hf O Hf O O Hf O O O O Hf Hf Hf Hf Hf O Hf Hf Hf Hf O Hf Hf Hf O Hf O O O O Hf O Hf O O O O O O O O O O Hf O O Hf O Hf O O B Ta O O O Ta O O Ta O O Ta O O O O Ta O O Ta O O O B O O", "tags": "00100110100011011001000010011011101100100111100001101101110010010111010111121121111211222212122221221222112121112122112211122111221212221122211211111111111111111111111111", "positions_angstrom": [[9.808, 4.388, 5.811], [6.827, 3.411, 7.605], [9.691, 9.15, 11.357], [0.954, 9.727, 6.258], [6.502, 7.398, 5.262], [4.858, 6.932, 9.75], [2.909, 4.481, 8.949], [2.878, 5.903, 8.167], [8.301, 8.042, 9.553], [0.759, 0.532, 5.273], [5.803, 4.938, 5.814], [9.678, 7.114, 7.266], [4.7, 4.868, 12.338], [4.614, 6.494, 14.52], [9.866, 4.404, 7.426], [2.973, 8.401, 8.836], [10.335, 3.61, 12.598], [4.779, 7.23, 7.1], [6.358, 0.833, 6.246], [9.939, 2.536, 11.473], [8.28, 4.0, 5.417], [10.03, 7.358, 5.703], [0.396, 3.266, 5.318], [7.738, 0.859, 7.145], [6.534, 4.47, 9.882], [0.888, 8.255, 5.577], [6.811, 3.658, 6.008], [0.451, 10.077, 11.797], [1.614, 9.937, 10.684], [4.859, 0.7, 6.963], [10.359, 3.982, 8.907], [3.135, 6.85, 11.76], [8.214, 2.725, 11.179], [3.263, 0.778, 7.397], [5.84, 3.359, 8.918], [2.887, 4.52, 10.552], [3.914, 7.117, 8.443], [10.159, 9.804, 7.28], [6.914, 1.472, 11.172], [6.037, 6.415, 6.458], [4.265, 3.652, 8.424], [2.137, 4.654, 13.085], [6.031, 2.003, 9.889], [1.449, 3.946, 8.565], [3.178, 5.222, 11.992], [0.844, 1.93, 6.123], [7.196, 6.24, 7.616], [6.655, 10.052, 5.265], [10.175, 5.834, 5.137], [0.895, 9.74, 13.294], [7.607, 5.202, 12.119], [2.39, 1.992, 6.686], [4.138, 9.208, 10.952], [2.994, 9.669, 9.869], [7.415, 8.677, 5.66], [10.305, 1.067, 11.91], [10.413, 2.711, 9.943], [3.271, 0.563, 9.028], [9.21, 0.554, 7.792], [8.287, 7.394, 8.035], [0.894, 3.938, 13.875], [6.299, 2.237, 5.402], [8.869, 8.301, 5.015], [4.487, 7.616, 11.212], [10.222, 1.77, 7.323], [7.328, 10.402, 10.99], [9.226, 4.855, 9.855], [7.892, 4.481, 10.743], [7.6, 8.695, 7.302], [9.068, 0.226, 9.339], [2.43, 9.941, 6.926], [8.541, 9.502, 10.29], [9.509, 7.947, 19.42], [8.957, 8.465, 14.211], [4.635, 10.493, 18.245], [6.272, 9.02, 23.973], [6.286, 9.91, 17.071], [3.515, 8.254, 19.604], [2.774, 9.023, 23.975], [4.98, 2.986, 18.705], [1.279, 8.717, 18.782], [7.964, 6.76, 19.833], [1.045, 3.275, 18.427], [4.518, 6.617, 21.971], [5.976, 0.847, 15.663], [2.794, 5.223, 16.355], [4.517, 2.619, 23.547], [9.77, 6.581, 23.932], [1.02, 9.342, 22.162], [2.77, 3.768, 23.985], [7.987, 10.412, 18.157], [6.268, 1.326, 23.918], [2.874, 2.756, 20.052], [2.771, 10.457, 22.442], [1.013, 1.371, 21.962], [6.272, 10.458, 22.445], [4.516, 1.367, 21.961], [9.774, 0.068, 20.315], [9.772, 10.461, 22.448], [9.772, 9.025, 23.98], [0.609, 5.821, 18.045], [4.521, 9.34, 22.156], [8.021, 1.37, 21.966], [4.522, 7.873, 23.552], [1.09, 1.685, 19.923], [6.409, 4.338, 18.159], [1.018, 2.619, 23.552], [3.042, 3.912, 18.381], [6.265, 3.768, 23.975], [0.957, 6.873, 19.77], [9.657, 4.048, 18.758], [1.218, 1.744, 16.553], [8.023, 7.874, 23.552], [7.784, 3.011, 18.962], [6.269, 5.208, 22.451], [2.769, 5.209, 22.458], [4.677, 6.759, 19.918], [2.962, 2.499, 17.024], [1.021, 7.875, 23.557], [9.768, 1.329, 23.923], [8.159, 5.475, 18.296], [2.714, 0.264, 20.255], [8.523, 2.215, 14.807], [9.77, 5.211, 22.458], [8.024, 6.619, 21.97], [10.002, 9.502, 18.102], [9.87, 5.486, 20.328], [6.315, 5.315, 20.28], [8.021, 4.093, 22.165], [8.024, 9.342, 22.16], [2.618, 5.655, 20.211], [2.771, 6.58, 23.928], [4.838, 8.346, 16.972], [2.766, 1.326, 23.913], [1.02, 4.095, 22.17], [6.274, 6.578, 23.923], [8.168, 1.25, 19.85], [0.434, 0.806, 18.256], [4.516, 4.09, 22.16], [8.019, 2.622, 23.552], [9.768, 3.77, 23.984], [4.429, 1.326, 19.815], [7.239, 3.127, 16.464], [1.016, 6.622, 21.974], [8.534, 2.799, 16.111], [4.401, 6.473, 16.345], [1.385, 7.546, 14.725], [1.182, 2.591, 14.695], [7.306, 6.823, 14.394], [1.148, 6.339, 16.196], [6.11, 3.986, 14.254], [10.303, 10.448, 16.011], [6.648, 2.25, 14.576], [6.442, 1.643, 12.714], [4.432, 5.536, 18.339], [0.11, 8.98, 14.883], [2.308, 10.393, 16.746], [2.641, 7.514, 16.978], [10.323, 7.935, 16.618], [5.987, 5.523, 16.55], [6.101, 5.791, 13.331], [5.731, 7.359, 12.191], [6.355, 7.808, 19.426], [3.097, 9.174, 17.923], [9.82, 2.664, 20.227], [9.646, 2.968, 16.835], [7.303, 8.709, 15.879], [7.813, 7.987, 14.859], [0.365, 5.054, 14.981], [6.294, 0.583, 20.346]]}, "structure_after_r2SCAN": {"cell_angstrom": [10.5, 10.5, 29.0], "elements": "Si O O Si O O Si O O O O O O O O O O O Si Si O Si O O O O Si Si O O Si O O Si Si O Si O Si Si O O O O Si Si O O O O O O O Si Si O O O Si Si Si O O Si O O O Si O O O Si O O O O Hf O O O O Hf O O O O Hf O O O O O O Hf O Hf O O Hf O O O O Hf Hf Hf Hf Hf O Hf Hf Hf Hf O Hf Hf Hf O Hf O O O O Hf O Hf O O O O O O O O O O Hf O O Hf O Hf O O B Ta O O O Ta O O Ta O O Ta O O O O Ta O O Ta O O O B O O", "tags": "00100110100011011001000010011011101100100111100001101101110010010111010111121121111211222212122221221222112121112122112211122111221212221122211211111111111111111111111111", "positions_angstrom": [[9.808, 4.388, 5.811], [6.827, 3.411, 7.605], [9.74, 9.123, 11.305], [0.954, 9.727, 6.258], [6.502, 7.398, 5.262], [4.89, 6.931, 9.713], [2.907, 4.474, 8.921], [2.878, 5.903, 8.167], [8.307, 8.015, 9.548], [0.759, 0.532, 5.273], [5.803, 4.938, 5.814], [9.678, 7.114, 7.266], [4.818, 4.838, 12.133], [4.682, 6.42, 14.327], [9.866, 4.404, 7.426], [2.988, 8.404, 8.816], [10.445, 3.6, 12.46], [4.779, 7.23, 7.1], [6.358, 0.833, 6.246], [9.989, 2.488, 11.403], [8.28, 4.0, 5.417], [10.03, 7.358, 5.703], [0.396, 3.266, 5.318], [7.738, 0.859, 7.145], [6.575, 4.439, 9.864], [0.888, 8.255, 5.577], [6.811, 3.658, 6.008], [0.501, 10.053, 11.727], [1.63, 9.942, 10.586], [4.859, 0.7, 6.963], [10.394, 3.935, 8.874], [3.209, 6.834, 11.729], [8.26, 2.668, 11.105], [3.263, 0.778, 7.397], [5.841, 3.352, 8.911], [2.844, 4.52, 10.512], [3.914, 7.117, 8.443], [10.159, 9.804, 7.28], [6.942, 1.43, 11.101], [6.037, 6.415, 6.458], [4.265, 3.652, 8.424], [2.286, 4.602, 13.032], [6.054, 1.971, 9.832], [1.471, 3.912, 8.497], [3.275, 5.204, 11.92], [0.844, 1.93, 6.123], [7.196, 6.24, 7.616], [6.655, 10.052, 5.265], [10.175, 5.834, 5.137], [1.062, 9.703, 13.172], [7.717, 5.136, 12.068], [2.39, 1.992, 6.686], [4.177, 9.199, 10.926], [3.037, 9.667, 9.848], [7.415, 8.677, 5.66], [10.329, 1.026, 11.866], [10.453, 2.637, 9.868], [3.315, 0.567, 9.018], [9.21, 0.554, 7.792], [8.287, 7.394, 8.035], [1.016, 3.865, 13.729], [6.299, 2.237, 5.402], [8.869, 8.301, 5.015], [4.551, 7.61, 11.186], [10.222, 1.77, 7.323], [7.334, 10.353, 10.948], [9.286, 4.799, 9.828], [7.95, 4.418, 10.692], [7.6, 8.695, 7.302], [9.074, 0.21, 9.332], [2.43, 9.941, 6.926], [8.562, 9.471, 10.276], [9.745, 7.883, 19.21], [9.168, 8.32, 14.028], [4.839, 10.423, 17.993], [6.518, 8.967, 23.697], [6.525, 9.8, 16.916], [3.814, 8.23, 19.371], [3.02, 8.969, 23.699], [5.229, 2.894, 18.38], [1.517, 8.651, 18.595], [8.205, 6.689, 19.558], [1.292, 3.184, 18.101], [4.764, 6.564, 21.695], [6.202, 0.756, 15.544], [2.992, 5.121, 16.131], [4.763, 2.566, 23.271], [10.016, 6.528, 23.656], [1.266, 9.288, 21.886], [3.016, 3.715, 23.708], [8.235, 10.35, 17.946], [6.514, 1.273, 23.642], [3.125, 2.71, 19.748], [3.017, 10.404, 22.166], [1.259, 1.318, 21.686], [6.518, 10.404, 22.169], [4.762, 1.313, 21.685], [10.009, 0.005, 20.042], [10.018, 10.408, 22.172], [10.018, 8.971, 23.704], [0.81, 5.718, 17.832], [4.767, 9.286, 21.88], [8.267, 1.317, 21.69], [4.768, 7.82, 23.276], [1.353, 1.646, 19.662], [6.648, 4.296, 17.914], [1.264, 2.566, 23.276], [3.288, 3.791, 18.018], [6.511, 3.715, 23.699], [1.185, 6.796, 19.528], [9.906, 3.986, 18.478], [1.416, 1.632, 16.299], [8.269, 7.82, 23.276], [8.018, 2.968, 18.714], [6.515, 5.155, 22.175], [3.015, 5.155, 22.181], [4.896, 6.685, 19.65], [3.2, 2.363, 16.689], [1.267, 7.822, 23.281], [10.014, 1.276, 23.646], [8.413, 5.414, 18.019], [2.955, 0.211, 19.964], [8.653, 2.19, 14.53], [10.016, 5.158, 22.182], [8.27, 6.566, 21.694], [10.232, 9.451, 17.93], [10.094, 5.41, 20.067], [6.553, 5.259, 19.996], [8.267, 4.04, 21.889], [8.271, 9.289, 21.883], [2.872, 5.632, 19.96], [3.017, 6.527, 23.652], [5.019, 8.293, 16.702], [3.012, 1.273, 23.637], [1.266, 4.042, 21.894], [6.52, 6.524, 23.646], [8.407, 1.21, 19.589], [0.702, 0.726, 18.025], [4.762, 4.037, 21.884], [8.265, 2.569, 23.276], [10.014, 3.717, 23.708], [4.675, 1.272, 19.54], [7.461, 3.108, 16.237], [1.262, 6.569, 21.698], [8.737, 2.734, 15.842], [4.603, 6.411, 16.163], [1.582, 7.444, 14.537], [1.321, 2.477, 14.455], [7.426, 6.778, 14.224], [1.357, 6.243, 15.994], [6.128, 3.926, 14.127], [10.452, 10.373, 15.816], [6.751, 2.212, 14.464], [6.46, 1.61, 12.621], [4.65, 5.434, 18.083], [0.29, 8.882, 14.736], [2.489, 10.251, 16.465], [2.846, 7.384, 16.839], [10.557, 7.852, 16.451], [6.231, 5.528, 16.322], [6.19, 5.733, 13.217], [5.831, 7.343, 12.106], [6.598, 7.729, 19.088], [3.308, 9.102, 17.696], [10.078, 2.609, 19.941], [9.851, 2.836, 16.574], [7.568, 8.627, 15.733], [8.011, 7.9, 14.686], [0.482, 4.947, 14.856], [6.533, 0.536, 20.065]]}, "run_times": ["melt and quench of 2 cells with the learned potential PET-MAD, 64 runs (170 atoms): 2,229 to 7,857 s each on 4 vCPUs (AMD EPYC, Intel Xeon).", "r²SCAN relaxation, 128 runs (170 atoms): 117 to 1,176 s each on 16 vCPUs (AMD EPYC, Intel Xeon).", "HSE06 single point, 4 runs (170 atoms): 427 to 1,407 s each on 16 vCPUs (AMD EPYC, Intel Xeon)."]}